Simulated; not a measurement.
{"formula": "Sc2PdAgGa4", "space_group": "Amm2", "property": "Bader charges", "method": {"name": "r²SCAN, with Bader's analysis of the density", "program": "our DFT code", "known_error": "In our tests on over 100 crystals, our DFT code's and VASP's mean charges of an element differed by 0.01 e in the median, and by about 0.3 e at most, in perchlorates, where our DFT code's match a calculation with all the electrons."}, "notes": ["Sites are numbered by element in the order of the structure's list, and are given only where an element's atoms differ by 0.05 e or more.", "A Bader charge is not an oxidation state: in a salt it's usually smaller, and in an alloy it also counts how the atoms share the space.", "Our own script averages the atoms' charges, and gives any maximum of the density on a bond between two like atoms of a non-metal or metalloid to those atoms.", "Electrons between the atoms, as in an electride, count as an atom's unless the density has a maximum there."], "structure": {"cell": {"a": 6.416, "b": 4.303, "c": 9.947}, "sites": [["Sc", "2a", 0, 0, 0], ["Sc", "2b", 0.5, 0, 0.1692], ["Pd", "2a", 0, 0, 0.2857], ["Ag", "2b", 0.5, 0, 0.8805], ["Ga", "4c", 0.1976, 0, 0.7057], ["Ga", "4c", 0.2949, 0, 0.4597]], "relaxed_in": "r²SCAN", "starting_structure": "a calculated one from the Open Quantum Materials Database"}, "values": {"mean_charges_e": {"Sc": 1.55, "Pd": -1.18, "Ag": -0.93, "Ga": -0.25}, "charges_of_unlike_sites_e": {"Ga1": -0.22, "Ga2": -0.28}, "mean_basin_volumes_Å3": {"Sc": 11.9, "Pd": 21.4, "Ag": 20.9, "Ga": 17.8}}, "ground_state": {"method": "r²SCAN", "program": "our DFT code", "energy_above_hull_meV_per_atom": 48, "magnetic_order": "none"}, "run_times": {"this_property": ["Our DFT code, r²SCAN single point with Bader charges (8 atoms, 600 k-points): 52 s on 4 vCPUs (AMD EPYC)."]}}